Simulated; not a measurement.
{"material": "amorphous Si₆₁Ti₂₅Al₈Zr₆ oxide", "family": "silicate glasses and oxynitrides", "design": {"base": "Si", "second": "Ti", "second_percent": 25, "third": "Zr", "third_percent": 6, "fourth": "Al", "fourth_percent": 8, "nitrogen": 0}, "nominal_atomic_percent": {"Al": 2.7, "O": 66.22, "Si": 20.61, "Ti": 8.45, "Zr": 2.03}, "method": "One cell of this glass, which learned potentials quenched from the melt and DFT then relaxed. One cell's values scatter about the glass's. Springs kept the hot anions from pairing. So fast a quench leaves more disorder than a real glass has, and the composition may really crystallise or unmix. VASP then calculated the cells in r²SCAN+rVV10 at one k-point, without spin. A cell counts as relaxed if no force is over 0.15 eV/Å. A learned potential proposes how the ions follow a strain or a field, and directions in which it slides are pinned. That can leave one cell's modulus a fifth too high. The moduli are Voigt's averages, an upper bound. Neighbours are counted within 1.32 times the cation's usual distance to its three nearest anions, and their means are over the cations. The mean bond length averages each kind of bond's median. The formation energy is from the elements' crystals and molecules, whose runs had their own cutoff and k-meshes, with no correction. The electrons' responses are plain r²SCAN's. The spectrum is of independent electrons on a finer mesh, with the empty bands raised by HSE06's shift. Tauc's line is fitted where α is 30,000 to 200,000 per cm, and no gap is given where it ends well below the cells' lowest transitions. The index is at 633 nm, from ε∞ in a finite field, with that spectrum's dispersion.", "check_against_measurements": {"summary": "Against measurements on dense films and bulk glasses of oxides and oxynitrides, this method's mean error, and its root-mean-square error in a change, were: density 1% low and 5% (45 cases); Young's modulus 18% low and 21% (29 cases); index 1% high and 3% (34 cases); dielectric constant κ 3% low and 37% (76 cases); Tauc gap 13% low and 23% (31 cases, and 1 with no value). Over amorphous materials of all sorts, they were 1% high and 2% for 50 bond lengths, and 1% high and 13% for 53 coordination numbers. No formation energy or thermal conductivity was compared.", "properties": {"density": {"bar": "met", "least_change_taken_as_resolved": "12%"}, "Young's modulus": {"bar": "missed, with an error in a change of 21% (23% among films), against a bar of 11% and 64% for predicting no change", "least_change_taken_as_resolved": "26%"}, "refractive index": {"bar": "missed, with an error in a change of 4.1% among films, against a bar of 3.5% and 19% for predicting no change", "least_change_taken_as_resolved": "7%"}, "dielectric constant κ": {"bar": "missed, with an error in a change of 37% (45% among films), against a bar of 15% and 90% for predicting no change", "least_change_taken_as_resolved": "45%"}, "Tauc gap": {"bar": "missed, with an error in a change of 23%, against a bar of 9% and 39% for predicting no change", "least_change_taken_as_resolved": "26%"}, "mean bond length": {"bar": "missed, with an error in a change of 2.7% among films, against a bar of 2% and 22% for predicting no change", "least_change_taken_as_resolved": "4%"}, "mean coordination number": {"bar": "missed, with an error in a change of 13% (15% among films), against a bar of 10% and 69% for predicting no change", "least_change_taken_as_resolved": "17%"}}}, "atoms_in_the_cell": {"Al": 2, "O": 67, "Si": 21, "Ti": 9, "Zr": 2}, "density_g_per_cm3": 2.9, "youngs_modulus_gpa": 72.597, "mean_coordination": 4.324, "mean_bond_length_angstrom": 1.734, "formation_energy_ev_per_atom": -3.065, "static_dielectric_constant": 7.216, "refractive_index": 1.74, "tauc_gap_ev": 4.644, "bulk_modulus_gpa": 44.814, "shear_modulus_gpa": 29.511, "electronic_dielectric_constant": 2.944, "hse06_gap_between_levels_at_gamma_ev": 4.667, "failures": [], "structure_from_the_learned_potential": {"cubic_cell_side_angstrom": 11.019, "positions_angstrom": {"Al": [[9.434, 5.469, 1.82], [10.858, 0.526, 7.468]], "O": [[7.236, 0.441, 10.458], [2.786, 7.67, 8.891], [10.305, 5.146, 0.392], [5.352, 4.951, 6.339], [10.845, 6.812, 9.331], [1.33, 5.407, 5.122], [10.803, 3.667, 5.37], [6.523, 9.538, 3.412], [10.042, 6.418, 5.806], [8.307, 2.618, 9.547], [8.202, 9.296, 5.907], [0.886, 0.181, 6.078], [4.183, 10.026, 2.646], [1.002, 4.274, 9.703], [3.458, 5.061, 9.012], [10.877, 8.17, 1.096], [4.694, 0.326, 9.81], [4.267, 5.343, 4.108], [7.376, 6.132, 7.448], [9.578, 1.285, 6.424], [5.627, 7.412, 5.073], [7.435, 3.448, 7.148], [2.458, 0.962, 2.919], [1.669, 6.269, 0.042], [10.324, 9.956, 8.001], [10.92, 1.621, 3.203], [3.819, 0.5, 4.836], [5.731, 2.598, 8.94], [3.981, 9.654, 6.716], [7.735, 5.406, 5.239], [0.517, 1.24, 8.911], [7.835, 4.708, 1.956], [0.784, 10.372, 2.084], [1.737, 3.865, 7.363], [8.038, 2.24, 1.154], [5.3, 2.856, 4.043], [9.769, 0.774, 10.82], [3.163, 6.236, 2.11], [5.82, 9.811, 0.758], [3.107, 2.525, 9.277], [6.111, 0.032, 5.778], [8.567, 7.013, 1.407], [2.225, 9.466, 4.248], [6.018, 0.967, 2.374], [8.01, 7.676, 4.113], [2.482, 2.925, 5.168], [3.41, 6.724, 6.207], [1.055, 1.49, 0.642], [4.219, 1.177, 7.336], [10.424, 9.132, 4.361], [8.998, 8.782, 10.438], [7.42, 0.86, 7.807], [10.291, 5.425, 3.305], [2.439, 8.568, 0.968], [7.003, 6.478, 10.235], [5.315, 4.534, 1.752], [8.826, 9.55, 2.033], [8.603, 7.935, 7.908], [3.071, 3.568, 2.569], [5.864, 7.257, 2.436], [1.27, 8.407, 6.723], [4.24, 6.804, 10.886], [5.162, 7.014, 8.349], [8.595, 0.311, 4.386], [0.773, 10.127, 10.524], [6.319, 9.238, 9.277], [8.354, 2.844, 4.049]], "Si": [[7.239, 2.369, 8.352], [4.586, 0.054, 6.254], [0.303, 0.708, 10.401], [4.419, 1.647, 8.879], [3.118, 10.621, 3.648], [4.665, 6.11, 5.434], [5.709, 10.433, 2.248], [10.738, 5.331, 4.802], [0.364, 5.637, 10.349], [6.43, 7.928, 3.762], [6.949, 4.846, 6.536], [2.854, 7.018, 0.76], [2.326, 3.901, 8.87], [9.265, 8.418, 0.975], [6.009, 10.457, 10.287], [8.356, 1.538, 10.784], [0.997, 9.295, 0.895], [3.926, 6.574, 9.275], [3.952, 4.924, 2.596], [1.436, 3.928, 5.813], [0.948, 0.967, 2.172]], "Ti": [[9.728, 1.937, 4.625], [6.879, 7.525, 8.834], [3.626, 2.416, 3.886], [8.39, 7.078, 6.024], [0.825, 9.565, 5.415], [7.889, 0.026, 6.22], [9.999, 8.443, 8.926], [8.766, 9.542, 3.887], [2.989, 8.179, 7.161]], "Zr": [[6.599, 6.041, 1.097], [6.89, 2.874, 2.637]]}}, "structure_relaxed_by_dft": {"cubic_cell_side_angstrom": 11.007, "positions_angstrom": {"Al": [[9.417, 5.471, 1.81], [10.838, 0.549, 7.456]], "O": [[7.238, 0.434, 10.436], [2.802, 7.678, 8.878], [10.301, 5.159, 0.388], [5.341, 4.956, 6.349], [10.834, 6.815, 9.303], [1.352, 5.388, 5.068], [10.791, 3.67, 5.381], [6.519, 9.527, 3.405], [10.049, 6.418, 5.794], [8.299, 2.622, 9.56], [8.171, 9.263, 5.89], [0.844, 0.195, 6.035], [4.165, 9.982, 2.664], [0.993, 4.277, 9.66], [3.47, 5.061, 9.013], [10.86, 8.168, 1.07], [4.691, 0.331, 9.807], [4.261, 5.345, 4.113], [7.402, 6.108, 7.437], [9.554, 1.316, 6.436], [5.622, 7.413, 5.078], [7.43, 3.438, 7.139], [2.457, 0.943, 2.929], [1.684, 6.271, 0.008], [10.285, 9.983, 7.992], [10.911, 1.623, 3.212], [3.814, 0.476, 4.843], [5.734, 2.606, 8.951], [3.962, 9.64, 6.733], [7.711, 5.407, 5.215], [0.534, 1.256, 8.892], [7.825, 4.697, 1.943], [0.772, 10.361, 2.088], [1.788, 3.893, 7.328], [8.029, 2.202, 1.191], [5.319, 2.883, 4.098], [9.772, 0.773, 10.809], [3.146, 6.208, 2.104], [5.81, 9.814, 0.765], [3.105, 2.525, 9.269], [6.108, 11.001, 5.777], [8.545, 7.012, 1.397], [2.201, 9.435, 4.269], [5.945, 0.982, 2.415], [8.006, 7.663, 4.088], [2.454, 2.87, 5.139], [3.386, 6.726, 6.209], [1.066, 1.507, 0.651], [4.238, 1.186, 7.328], [10.396, 9.085, 4.33], [8.974, 8.773, 10.399], [7.409, 0.857, 7.806], [10.272, 5.415, 3.295], [2.442, 8.559, 0.974], [7.036, 6.465, 10.205], [5.312, 4.518, 1.763], [8.81, 9.554, 2.008], [8.603, 7.929, 7.881], [3.084, 3.535, 2.59], [5.848, 7.229, 2.43], [1.201, 8.41, 6.742], [4.254, 6.808, 10.875], [5.183, 6.989, 8.328], [8.595, 0.304, 4.402], [0.801, 10.138, 10.513], [6.32, 9.225, 9.267], [8.347, 2.849, 4.064]], "Si": [[7.239, 2.371, 8.354], [4.584, 0.042, 6.259], [0.32, 0.728, 10.389], [4.421, 1.652, 8.877], [3.1, 10.588, 3.659], [4.651, 6.114, 5.442], [5.68, 10.425, 2.259], [10.735, 5.323, 4.789], [0.366, 5.64, 10.32], [6.42, 7.91, 3.751], [6.941, 4.834, 6.522], [2.858, 7.008, 0.759], [2.335, 3.906, 8.851], [9.247, 8.414, 0.95], [6.004, 10.444, 10.277], [8.353, 1.528, 10.79], [1.001, 9.291, 0.89], [3.943, 6.575, 9.259], [3.944, 4.907, 2.606], [1.452, 3.917, 5.785], [0.953, 0.97, 2.181]], "Ti": [[9.715, 1.932, 4.636], [6.89, 7.515, 8.81], [3.661, 2.389, 3.898], [8.386, 7.071, 6.006], [0.78, 9.548, 5.408], [7.878, 0.014, 6.228], [9.989, 8.442, 8.895], [8.748, 9.532, 3.859], [2.933, 8.182, 7.148]], "Zr": [[6.585, 6.025, 1.072], [6.883, 2.885, 2.654]]}}, "run_times": ["melt and quench on the learned potential PET-MAD-S 1.6 (with VASP's single points, to correct its pressure), 6 runs (98 to 101 atoms): 4,873 to 5,704 s each on 4 vCPUs (AMD EPYC).", "r²SCAN+rVV10 relaxation in VASP, 6 runs (98 to 101 atoms): 684 to 1,617 s each on 16 vCPUs (AMD EPYC, Intel Xeon).", "r²SCAN response to a field in VASP, 4 runs (98 to 101 atoms): 1,531 to 1,934 s each on 16 vCPUs (AMD EPYC).", "r²SCAN+rVV10 force constants in VASP, 4 runs (98 to 101 atoms): 716 to 1,025 s each on 16 vCPUs (AMD EPYC).", "r²SCAN+rVV10 elastic constants in VASP, 6 runs (98 to 101 atoms): 747 to 1,355 s each on 16 vCPUs (AMD EPYC, Intel Xeon).", "HSE06 levels in VASP, 4 runs (98 to 101 atoms): 141 to 189 s each on 16 vCPUs (AMD EPYC, Intel Xeon).", "r²SCAN optical spectrum in VASP, 4 runs (98 to 101 atoms): 433 to 767 s each on 16 vCPUs (AMD EPYC, Intel Xeon).", "r²SCAN response to a field in VASP (again, by damped steps, as the Born charges had missed their sum rule) (101 atoms): 2,149 s on 16 vCPUs (AMD EPYC)."]}